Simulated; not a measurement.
{"formula": "Y2Ru3Ga", "space_group": "R-3m", "property": "relaxed structure and formation energy", "method": {"name": "r²SCAN", "program": "dft", "known_error": "On alloys and other crystals with few anions or none in our tests, it missed measured formation enthalpies by 0.05 eV per atom and volumes by 1.5% on average. Its competing phases and elements may have used any of our builds. Put on one zero, their energies agreed within 0.13 meV per atom in nine of ten, but about one magnetic run in fifty ended in another state."}, "notes": ["A learned potential took the relaxation's first steps, and DFT finished it. No distortion of lower symmetry was looked for, except any that an order of spins or orbitals brings, so the crystal may be unstable against one.", "The hull is built from a list of measured and predicted phases of these elements, in the same method. Most of those were relaxed by a learned potential and then loosely by DFT, which in a few left the potential's cell as it was.", "In our tests the cohesive energies of 22 transition metals missed by 0.4 eV per atom on average, and a compound carries its elements' errors in proportion.", "The states at the Fermi level are averaged over about 0.1 eV.", "The formation energy is relative to hcp Y (ferromagnetic in r²SCAN, unlike the real metal; the moments lower that metal by about 40 meV per Y atom), hcp Ru and α-Ga.", "Our list of phases has no other structure of this formula, so none was compared.", "The calculation leaves out spin–orbit coupling, which is strong on Ru, and can change or remove the moments, and with them the order and any gap.", "r²SCAN can give a metal moments that are too large, or that the real one lacks, and can choose the wrong order."], "caution": "Some of these results are doubtful; see the notes after them.", "values": {"formation_energy_eV_per_atom": -0.458, "energy_above_hull_meV_per_atom": 2, "cohesive_energy_eV_per_atom": 5.45, "band_gap_eV": 0.0, "states_at_fermi_level_per_eV_per_atom": 0.6, "unenhanced_sommerfeld_coefficient_mJ_per_K2_per_mol_of_atoms": 1.41, "density_g_per_cm3": 8.51, "volume_Å3_per_atom": 17.92, "magnetic_order": "ferromagnetic", "kind_of_order_is_decided_in_this_method": false, "net_moment_μB_per_formula_unit": 1.99, "dimensions_of_bonding": 3, "is_polar": false, "nearest_neighbours_Å": {"Ru–Ga": 2.64, "Y–Ru": 3.09}, "neighbours": {"Y": "9 Ru (3 at 3.09 and 6 at 3.13 Å), 4 Y (1 at 3.16 and 3 at 3.30 Å) and 3 Ga at 3.17 Å", "Ru": "2 Ga at 2.64 Å, 4 Ru at 2.70 Å and 6 Y (2 at 3.09 and 4 at 3.13 Å) [icosahedron]", "Ga": "6 Ru at 2.64 Å and 6 Y at 3.17 Å [icosahedron]"}, "lowest_mixture_of_other_formulas": [{"formula": "YRu2", "space_group": "P6_3/mmc", "share_of_atoms": 0.5, "formation_energy_eV_per_atom": -0.314, "structure_is_from": "the Materials Project"}, {"formula": "YRuGa", "space_group": "Pnma", "share_of_atoms": 0.5, "formation_energy_eV_per_atom": -0.606, "structure_is_from": "OQMD"}], "energy_above_that_mixture_meV_per_atom": 2}, "structure": {"cell": {"a": 5.404, "c": 12.753}, "sites": [["Y", "6c", 0, 0, 0.3759], ["Ru", "9d", 0.5, 0, 0.5], ["Ga", "3a", 0, 0, 0]], "relaxed_in": "r²SCAN", "before_relaxation": {"source": "a calculated one from the Alexandria database", "space_group": "R-3m", "cell": {"a": 5.46, "c": 12.663}, "sites": [["Y", "6c", 0, 0, 0.3747], ["Ru", "9d", 0.5, 0, 0.5], ["Ga", "3a", 0, 0, 0]]}}, "notes_on_the_results": {"notes": ["The magnetic order is undecided, since the lowest states are too close to rank with confidence."]}, "run_times": {"relaxation_and_ground_state": ["The learned potential PET-MAD, first guess at the structure, which DFT may not use (6 atoms): 11 s on 4 vCPUs (AMD EPYC).", "r²SCAN single point, 9 runs: from 5 s (6 atoms, 7×7×7 k-mesh, light settings) to 27 s (6 atoms, 1,024 k-points, spin-polarised) on 4 vCPUs (AMD EPYC), summing to 1.7 min.", "r²SCAN single point, 8 runs (spin-polarised): from 12 s to 23 s (both of those: 12 atoms, 200 k-points, light settings) on 16 vCPUs (AMD EPYC), summing to 2.2 min.", "r²SCAN relaxation, 2 runs (spin-polarised, 5 steps): 10 s (6 atoms, 7×7×7 k-mesh) and 21 s (12 atoms, 512 k-points) on 16 vCPUs (AMD EPYC).", "r²SCAN relaxation (6 atoms, 7×7×7 k-mesh, 5 steps): 13 s on 4 vCPUs (AMD EPYC).", "r²SCAN relaxation, 2 runs (12 atoms, 192 k-points, spin-polarised, 6 steps): 2.3 to 2.4 min each on 16 vCPUs (AMD EPYC).", "r²SCAN single point with band energies (6 atoms, 1,024 k-points, bands at 247 k-points, spin-polarised): 16 s on 16 vCPUs (AMD EPYC).", "Together these used 2.2 vCPU-hours."]}}